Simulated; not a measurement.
{"formula": "La5GeBi4", "space_group": "I4/m", "property": "electric field gradients and quadrupole couplings", "method": {"name": "r²SCAN+rVV10", "program": "dft", "known_error": "In our tests on 74 crystals, 83 quadrupole couplings of various elements lay typically 10% from the measured ones, and within 25% four times in five, though small ones can be far off."}, "notes": ["The gradients are for atoms at rest. Vzz is the tensor's principal value of largest size. A coupling is the size of eQVzz/h, for the isotope's tabulated quadrupole moment Q (Stone, IAEA, INDC(NDS)-0833, 2021, and for Bi arXiv:2503.19488). A site's number counts its element's sites in the structure's order. The gradients are calculated with harder PAW data than usual, which can change the gradients at elements other than Bi by about a tenth.", "Spin–orbit coupling is left out, which can move the gradients at and beside Bi. In our tests it moved some heavy elements' by next to nothing, and Bi's in Bi₂Se₃ by over half."], "caution": "Some of these results are doubtful; see the notes after them.", "values": {"sites": {"La1": {"Vzz_1e21_V_per_m2": 1.22, "asymmetry": 0.0, "isotope": "139La", "quadrupole_coupling_size_MHz": 6.07, "highest_NQR_line_MHz": 1.3}, "La2": {"Vzz_1e21_V_per_m2": 0.79, "asymmetry": 0.72, "isotope": "139La", "quadrupole_coupling_size_MHz": 3.95, "highest_NQR_line_MHz": 0.801}, "Ge": {"Vzz_1e21_V_per_m2": 2.76, "asymmetry": 0.0, "isotope": "73Ge", "quadrupole_coupling_size_MHz": 13.1, "highest_NQR_line_MHz": 2.18}, "Bi": {"Vzz_1e21_V_per_m2": 5.58, "asymmetry": 0.06, "Vzz_axis": "at right angles to c (towards a neighbouring La)", "isotope": "209Bi", "quadrupole_coupling_size_MHz": 57.0, "highest_NQR_line_MHz": 9.49}}}, "structure": {"cell": {"a": 10.346, "c": 6.559}, "sites": [["La", "2a", 0, 0, 0], ["La", "8h", 0.2112, 0.4027, 0], ["Ge", "2b", 0, 0, 0.5], ["Bi", "8h", 0.0954, 0.698, 0]], "relaxed_in": "r²SCAN+rVV10", "starting_structure": "a calculated one from the Alexandria database"}, "ground_state": {"method": "r²SCAN+rVV10", "program": "dft", "energy_above_hull_meV_per_atom": 66, "magnetic_order": "none"}, "notes_on_the_results": {"notes": ["Among the atoms of Bi, Vzz lies along 2 different directions.", "By Löwdin's projections, Bi's p orbital along the axis of Vzz holds 1.26 electrons, and the two across it 1.27 each on average. These counts move charge from anions to cations, so they compare only between sites with like neighbours, and to about 0.03 electron. In our tests an imbalance of under 0.2 electron followed the gradient poorly.", "At La1, La2 and Ge, a coarser mesh of k-points may change the gradient by up to a quarter, or by 0.04 × 10²¹ V/m² where it is small.", "The remaining notes are on the crystal's structure and ground state.", "Spin–orbit coupling takes the ground state's density of states at the Fermi level from 0.55 to 0.40 per eV per atom. So large a change may come from a sharp peak, and is then unreliable."]}, "run_times": {"this_property": ["r²SCAN+rVV10 single point with electric field gradients, 2 runs (10 atoms, 800 eV cutoff): 64 s (648 k-points) and 1.7 min (1,215 k-points) on 16 vCPUs (AMD EPYC).", "r²SCAN+rVV10 single point (10 atoms, 256 k-points): 18 s on 16 vCPUs (AMD EPYC).", "Together these used 49 vCPU-minutes."]}}